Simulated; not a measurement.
{"material": "amorphous SiO₂/largely crystalline HfO₂ with an oxide layer of 50% Ce and 50% Ge", "family": "dipole layers between amorphous silica and largely crystalline hafnia", "design": {"dopant": "Ge", "codopant": "Ce", "share": 50}, "added_cations_1e14_per_cm2": {"Ce": 3.63, "Ge": 3.63}, "method": "Learned potentials made this structure. NEP89 quenched the two films, and PET-MAD relaxed them, and then, with every mass set to 25 u, melted the middle of the stack at 5000 K, held it at 3200 K for 4.5 ps, cooled it to 1400 K in 9 ps and then to 100 K, and relaxed it. r²SCAN at 500 eV (PAW, Γ point, dipole correction) then relaxed it for up to 12 steps, towards 0.12 eV/Å. Atoms tagged 0 stayed where the potentials put them, and those tagged 2 moved as one body. The undoped stacks' and crystalline oxides' values were calculated beforehand in the DFT code, with the same PAW files. A threshold shift is the vacuum step of a blank, which is the same stack with a layer of HfO₂, less this stack's.", "check_against_measurements": "This method missed its check: for six elements, differences between mean shifts were 0.32 V off, where 0.25 was allowed and predicting no change gives 0.44. That supports a large change's direction, and not its size. The other quantities are unchecked. No measured shift was compared for Ce. No measured shift was compared for Ge.", "limits": "There is no silicon channel, gate metal or fixed charge, and the layer was put at the interface by hand. The potentials have no explicit long-range electrostatics. PET-MAD's energies favour large dipoles more than r²SCAN's do, so it probably exaggerates differences between layers. The slab's free faces can set its gap. The melt's height is fixed by an assumed volume for each oxide, which the added thickness mostly repeats.", "note": "This is one small glass. Its step scatters from glass to glass by 0.6 to 1.2 V, depending on the layer, so only the mean of many is a prediction. A state's shares are as the DFT code divides it among the atoms, and another division would give other shares.", "zero_of_the_shifts": "The blank only adds HfO₂ to HfO₂, which should shift nothing, yet its vacuum step lies 0.26 ± 0.05 V from that of the stack with no layer, for an unknown cause. So the zero of these shifts is unsure by about that much, and those from the blank were mostly more negative than the measured ones.", "threshold_shift_of_all_cells_V": {"mean": -0.392, "standard_error": 0.061, "cells": 122, "mean_from_the_stack_with_no_layer": -0.126}, "r2SCAN": {"vacuum_step_hafnia_less_silica_eV": -1.12, "slab_gap_eV": 1.748, "highest_filled_state_shares": {"Si": 0.0, "O": 0.95, "Hf": 0.04, "Ge": 0.0, "Ce": 0.01}, "lowest_empty_state_shares": {"Si": 0.0, "O": 0.05, "Hf": 0.0, "Ge": 0.0, "Ce": 0.95}, "threshold_shift_V": -0.733, "largest_force_left_eV_per_angstrom": 0.503, "dopants": {"Ce": {"effective_coordination_number": 4.46, "oxygen_bond_angstrom": 2.204, "share_of_its_oxygens_on_Si": 0.12, "share_of_its_oxygens_on_Hf": 0.71}, "Ge": {"effective_coordination_number": 3.97, "oxygen_bond_angstrom": 1.76, "share_of_its_oxygens_on_Si": 0.2, "share_of_its_oxygens_on_Hf": 0.6}}, "Si_O_Si_bridges": 45, "oxygens_on_one_Si": 6, "O_O_bonds": 0}, "structure_from_the_learned_potentials": {"cell_angstrom": [10.5, 10.5, 29.0], "elements": "Si Si Si O O O O O Si O O O O O O O O O Si O Si O O O Si O O O O O Si O Si O O Si Si O Si Si Si O O O Si O O O Si O O Si O Si Si O O O O O O O O Si O O O Si Si O Si Si Hf O O Hf Hf O Hf O O O O O O Hf O Hf O Hf Hf O O Hf Hf O O O O Hf O O Hf O O O O Hf Hf Hf O Hf O O O O O Hf O O O O O Hf O Hf Hf O Hf O O O Hf O Hf O O O O O Hf O O O O O O Ge O Ce O O O O Ge O O O Ce O O Ce Ge O O Ce O Ge", "tags": "101000110010010110110100101010110101100011110110011011010001100101011000122122212221121222221212122211121121112211112121112121221111222221211121111111111111111111111111", "positions_angstrom": [[4.81, 8.306, 11.227], [5.356, 6.507, 5.69], [5.508, 1.722, 8.991], [4.18, 5.397, 5.529], [1.628, 4.806, 5.457], [1.114, 8.47, 7.624], [4.666, 2.728, 9.919], [4.09, 0.981, 11.706], [8.049, 5.33, 5.902], [6.78, 2.412, 8.355], [2.461, 1.365, 9.561], [6.089, 2.103, 5.838], [2.906, 4.525, 7.753], [6.6, 1.553, 12.429], [0.042, 10.028, 5.825], [8.456, 3.223, 11.38], [3.245, 8.799, 11.215], [6.75, 5.894, 5.097], [2.935, 5.591, 8.994], [8.743, 7.517, 13.544], [1.043, 8.726, 6.032], [5.32, 8.078, 9.687], [2.514, 9.02, 5.473], [9.442, 9.755, 8.158], [0.931, 0.923, 9.277], [4.476, 9.098, 7.376], [7.62, 5.66, 11.758], [7.927, 3.803, 6.41], [0.559, 2.206, 13.066], [8.487, 1.21, 6.607], [8.772, 4.792, 11.081], [1.083, 10.247, 12.221], [0.017, 8.71, 8.782], [10.241, 5.301, 11.734], [3.513, 2.834, 5.816], [0.128, 1.047, 12.041], [8.132, 2.109, 12.519], [0.571, 7.324, 5.371], [4.574, 1.642, 6.189], [4.758, 7.742, 8.21], [3.403, 2.046, 10.686], [9.044, 0.768, 12.331], [5.745, 9.461, 11.96], [6.017, 0.544, 9.977], [0.358, 5.767, 5.81], [0.133, 1.607, 10.501], [0.852, 9.8, 9.668], [5.62, 6.753, 7.273], [9.351, 6.058, 8.336], [1.483, 5.733, 9.745], [8.926, 4.977, 9.463], [4.083, 9.208, 5.795], [3.932, 5.243, 10.249], [1.111, 6.05, 11.279], [9.804, 0.37, 7.029], [9.734, 7.39, 9.227], [4.896, 7.964, 5.071], [0.142, 5.61, 7.431], [4.504, 1.344, 7.794], [8.246, 7.192, 17.886], [2.329, 5.614, 12.287], [0.369, 1.413, 7.734], [4.37, 0.25, 5.372], [3.55, 4.646, 11.739], [9.456, 5.36, 5.075], [0.903, 7.645, 11.645], [3.315, 7.041, 8.376], [1.929, 8.868, 12.158], [5.656, 0.531, 11.575], [8.207, 6.273, 7.222], [3.06, 4.377, 6.13], [7.349, 2.369, 6.819], [2.215, 4.7, 16.33], [9.805, 5.233, 23.873], [6.309, 8.04, 23.928], [8.006, 0.276, 19.657], [1.059, 9.191, 23.497], [9.807, 10.483, 23.874], [8.056, 3.94, 23.502], [4.008, 4.737, 15.322], [1.057, 7.721, 22.107], [1.056, 5.197, 21.915], [2.806, 5.233, 23.869], [3.709, 4.937, 17.854], [9.595, 3.956, 19.319], [2.807, 1.357, 22.399], [7.883, 2.149, 18.766], [8.059, 9.19, 23.502], [6.304, 2.79, 23.929], [6.306, 1.354, 22.404], [1.057, 3.941, 23.497], [8.055, 2.47, 22.115], [1.819, 3.495, 19.52], [2.808, 6.607, 22.399], [9.777, 2.281, 18.212], [4.566, 10.446, 21.916], [6.567, 6.35, 20.203], [2.808, 8.043, 23.924], [4.562, 5.197, 21.917], [4.558, 3.941, 23.499], [6.885, 4.475, 17.49], [6.232, 1.134, 20.354], [0.729, 10.109, 19.849], [8.058, 7.72, 22.113], [1.96, 6.654, 15.607], [9.874, 1.212, 20.262], [8.056, 5.194, 21.919], [0.754, 5.081, 19.809], [10.078, 7.005, 17.247], [3.683, 0.935, 16.078], [4.56, 7.721, 22.111], [9.805, 1.355, 22.402], [0.922, 5.575, 17.836], [5.281, 3.576, 19.562], [9.054, 3.179, 16.406], [3.738, 2.046, 14.408], [8.056, 10.445, 21.919], [4.647, 10.481, 19.761], [6.306, 5.231, 23.876], [9.421, 9.202, 19.996], [4.607, 9.901, 15.303], [5.028, 7.034, 12.162], [1.056, 10.446, 21.915], [3.381, 8.353, 15.427], [9.81, 8.042, 23.925], [7.996, 7.655, 19.76], [4.561, 9.191, 23.5], [1.055, 2.47, 22.108], [0.275, 10.218, 16.678], [5.107, 7.242, 15.276], [3.705, 7.789, 17.544], [0.922, 8.463, 18.324], [6.308, 6.604, 22.403], [4.558, 2.472, 22.109], [9.806, 6.606, 22.4], [6.308, 10.481, 23.878], [2.808, 10.484, 23.867], [2.385, 6.54, 20.044], [2.805, 2.793, 23.923], [3.192, 1.33, 20.252], [3.527, 2.88, 18.809], [0.979, 0.849, 18.306], [9.808, 2.792, 23.926], [2.252, 8.457, 13.688], [9.739, 6.534, 20.262], [6.122, 2.798, 15.296], [8.564, 2.818, 13.957], [10.278, 2.696, 14.604], [2.862, 9.287, 19.798], [0.133, 6.906, 14.159], [4.775, 4.301, 12.776], [4.466, 0.992, 18.007], [2.255, 10.01, 16.2], [2.717, 3.258, 11.471], [7.478, 3.812, 15.913], [6.995, 5.262, 15.021], [9.659, 5.954, 15.668], [0.842, 4.013, 15.014], [6.78, 6.74, 13.417], [2.721, 2.712, 16.92], [10.263, 8.475, 15.861], [7.187, 4.044, 19.772], [4.722, 3.45, 14.372], [9.092, 0.205, 17.815], [0.047, 1.275, 15.582], [5.322, 5.98, 16.962], [6.632, 9.243, 19.478], [2.557, 7.81, 18.86]]}, "structure_after_r2SCAN": {"cell_angstrom": [10.5, 10.5, 29.0], "elements": "Si Si Si O O O O O Si O O O O O O O O O Si O Si O O O Si O O O O O Si O Si O O Si Si O Si Si Si O O O Si O O O Si O O Si O Si Si O O O O O O O O Si O O O Si Si O Si Si Hf O O Hf Hf O Hf O O O O O O Hf O Hf O Hf Hf O O Hf Hf O O O O Hf O O Hf O O O O Hf Hf Hf O Hf O O O O O Hf O O O O O Hf O Hf Hf O Hf O O O Hf O Hf O O O O O Hf O O O O O O Ge O Ce O O O O Ge O O O Ce O O Ce Ge O O Ce O Ge", "tags": "101000110010010110110100101010110101100011110110011011010001100101011000122122212221121222221212122211121121112211112121112121221111222221211121111111111111111111111111", "positions_angstrom": [[4.723, 8.267, 11.259], [5.356, 6.507, 5.69], [5.493, 1.735, 8.987], [4.18, 5.397, 5.529], [1.628, 4.806, 5.457], [1.114, 8.47, 7.624], [4.645, 2.741, 9.919], [3.951, 0.978, 11.656], [8.049, 5.33, 5.902], [6.78, 2.412, 8.355], [2.435, 1.39, 9.488], [6.089, 2.103, 5.838], [2.906, 4.525, 7.753], [6.435, 1.544, 12.326], [0.042, 10.028, 5.825], [8.368, 3.15, 11.176], [3.147, 8.753, 11.246], [6.75, 5.894, 5.097], [2.892, 5.602, 8.995], [8.487, 7.795, 12.976], [1.043, 8.726, 6.032], [5.263, 8.055, 9.718], [2.514, 9.02, 5.473], [9.442, 9.755, 8.158], [0.916, 0.923, 9.257], [4.476, 9.098, 7.376], [7.484, 5.506, 11.777], [7.927, 3.803, 6.41], [0.376, 2.263, 13.002], [8.487, 1.21, 6.607], [8.652, 4.743, 11.013], [0.956, 10.27, 12.215], [0.017, 8.71, 8.782], [10.084, 5.341, 11.665], [3.513, 2.834, 5.816], [-0.0, 1.069, 11.986], [7.944, 2.105, 12.348], [0.571, 7.324, 5.371], [4.574, 1.642, 6.189], [4.758, 7.742, 8.21], [3.337, 2.077, 10.633], [8.912, 0.785, 12.243], [5.605, 9.463, 11.966], [5.927, 0.511, 9.94], [0.358, 5.767, 5.81], [0.089, 1.608, 10.455], [0.856, 9.8, 9.664], [5.62, 6.753, 7.273], [9.351, 6.058, 8.336], [1.419, 5.767, 9.713], [8.846, 4.982, 9.414], [4.083, 9.208, 5.795], [3.835, 5.25, 10.292], [0.965, 6.078, 11.229], [9.804, 0.37, 7.029], [9.727, 7.391, 9.215], [4.896, 7.964, 5.071], [0.142, 5.61, 7.431], [4.504, 1.344, 7.794], [7.243, 7.579, 17.698], [2.131, 5.63, 12.266], [0.369, 1.413, 7.734], [4.37, 0.25, 5.372], [3.345, 4.663, 11.757], [9.456, 5.36, 5.075], [0.765, 7.682, 11.575], [3.315, 7.041, 8.376], [1.805, 8.88, 12.133], [5.504, 0.502, 11.519], [8.207, 6.273, 7.222], [3.06, 4.377, 6.13], [7.349, 2.369, 6.819], [1.282, 4.942, 16.264], [8.608, 5.468, 23.752], [5.111, 8.274, 23.808], [6.882, 0.501, 19.482], [-0.138, 9.426, 23.377], [8.61, 10.718, 23.753], [6.859, 4.175, 23.381], [3.223, 4.879, 15.55], [-0.14, 7.956, 21.986], [-0.142, 5.431, 21.794], [1.609, 5.468, 23.748], [2.27, 5.151, 18.021], [8.377, 4.167, 19.487], [1.61, 1.592, 22.278], [6.847, 2.353, 18.633], [6.862, 9.425, 23.381], [5.107, 3.025, 23.808], [5.109, 1.589, 22.283], [-0.141, 4.176, 23.376], [6.857, 2.704, 21.995], [0.302, 3.562, 19.077], [1.611, 6.842, 22.278], [8.944, 2.561, 18.33], [3.368, 10.681, 21.795], [5.379, 6.578, 19.938], [1.611, 8.278, 23.803], [3.365, 5.432, 21.796], [3.36, 4.175, 23.378], [6.117, 4.87, 17.575], [5.082, 1.437, 20.221], [-0.458, 10.297, 19.742], [6.86, 7.955, 21.992], [1.105, 6.895, 15.597], [8.737, 1.426, 20.179], [6.859, 5.428, 21.798], [-0.464, 5.344, 19.651], [8.989, 7.281, 16.912], [2.808, 1.126, 16.006], [3.362, 7.956, 21.99], [8.608, 1.589, 22.281], [-0.336, 5.835, 17.668], [4.124, 3.901, 19.094], [8.257, 3.396, 16.57], [3.079, 2.278, 14.405], [6.859, 10.679, 21.798], [3.516, 10.706, 19.684], [5.109, 5.466, 23.755], [8.221, 9.418, 19.932], [3.882, 10.082, 15.462], [4.952, 7.022, 12.224], [-0.142, 10.681, 21.794], [2.737, 8.508, 15.602], [8.613, 8.277, 23.804], [6.883, 7.866, 19.586], [3.364, 9.426, 23.379], [-0.142, 2.704, 21.987], [-0.576, 10.477, 16.584], [4.298, 7.282, 15.903], [2.674, 7.992, 17.728], [-0.204, 8.669, 18.227], [5.111, 6.839, 22.282], [3.36, 2.706, 21.989], [8.609, 6.84, 22.28], [5.11, 10.716, 23.757], [1.611, 10.718, 23.747], [1.181, 6.755, 20.005], [1.608, 3.028, 23.802], [2.043, 1.611, 20.165], [2.28, 3.049, 18.668], [0.07, 1.043, 18.276], [8.61, 3.027, 23.806], [1.99, 8.47, 13.682], [8.564, 6.749, 20.149], [5.323, 2.886, 15.628], [8.218, 2.904, 13.742], [9.882, 2.834, 14.342], [1.666, 9.535, 19.803], [-0.379, 7.248, 13.945], [4.402, 4.356, 12.944], [3.346, 1.24, 17.976], [1.42, 10.142, 16.156], [2.579, 3.266, 11.381], [6.668, 3.955, 16.141], [6.289, 5.108, 14.863], [8.602, 6.359, 15.213], [0.06, 4.329, 14.802], [6.718, 6.596, 13.45], [1.718, 2.9, 16.749], [9.443, 8.788, 15.638], [6.092, 4.079, 19.737], [4.089, 3.676, 14.574], [8.253, 0.413, 17.782], [-0.581, 1.516, 15.453], [4.201, 6.079, 17.566], [5.47, 9.504, 19.352], [1.383, 8.058, 18.871]]}, "run_times": ["melt and quench of 2 cells with the learned potential PET-MAD, 64 runs (168 atoms): 2,917 to 5,629 s each on 4 vCPUs (AMD EPYC, Intel Xeon).", "r²SCAN relaxation, 128 runs (168 atoms): 474 to 12,619 s each on 16 vCPUs (AMD EPYC, Intel Xeon).", "HSE06 single point, 4 runs (168 atoms): 518 to 1,249 s each on 16 vCPUs (AMD EPYC, Intel Xeon)."]}